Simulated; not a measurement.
{"formula": "Mg16InAl12", "space_group": "I-43m", "property": "Bader charges", "method": {"name": "r²SCAN, with Bader's analysis of the density", "program": "our DFT code", "known_error": "In our tests on over 100 crystals, our DFT code's and VASP's mean charges of an element differed by 0.01 e in the median, and by about 0.3 e at most, in perchlorates, where our DFT code's match a calculation with all the electrons."}, "notes": ["A Bader charge is not an oxidation state: in a salt it's usually smaller, and in an alloy it also counts how the atoms share the space.", "Our own script averages the atoms' charges, and gives any maximum of the density on a bond between two like atoms of a non-metal or metalloid to those atoms.", "Electrons between the atoms, as in an electride, count as an atom's unless the density has a maximum there."], "values": {"mean_charges_e": {"Mg": 1.35, "In": -0.31, "Al": -1.77}, "mean_basin_volumes_Å3": {"Mg": 8.5, "In": 25.1, "Al": 34.7}}, "structure": {"cell": {"a": 10.493}, "sites": [["Mg", "8c", 0.171, 0.171, 0.171], ["Mg", "24g", 0.1432, 0.1432, 0.4576], ["In", "2a", 0, 0, 0], ["Al", "24g", 0.0915, 0.0915, 0.7223]], "relaxed_in": "r²SCAN", "starting_structure": "a calculated one from the Materials Project"}, "ground_state": {"method": "r²SCAN", "program": "our DFT code", "energy_above_hull_meV_per_atom": 29, "magnetic_order": "none"}, "notes_on_the_results": {"notes": ["The remaining notes are on the crystal's structure and ground state.", "Another structure of this formula, one from the Materials Project in space group Cm, lies 16 meV per atom below the crystal."]}, "run_times": {"this_property": ["Our DFT code, r²SCAN single point with Bader charges (29 atoms, 6×6×6 k-mesh): 39 s on 16 vCPUs (Intel Xeon)."]}}